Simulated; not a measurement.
{"formula": "La7Ag2Te2", "space_group": "Imm2", "property": "electric field gradients and quadrupole couplings", "method": {"name": "r²SCAN", "program": "dft", "known_error": "In our tests on 74 crystals, none a known magnet or with a U, 83 quadrupole couplings lay typically 10% from the measured ones, but small ones can be far off, and in four salts with nearly degenerate d orbitals Fe's Mössbauer splittings were mostly 1.6 to 3 times too large."}, "notes": ["The gradients are for atoms at rest. Vzz is the tensor's principal value of largest size. A coupling is the size of eQVzz/h, for the isotope's tabulated quadrupole moment Q (Stone, IAEA, INDC(NDS)-0833, 2021). A site's number counts its element's sites in the structure's order.", "Spin–orbit coupling is left out, which can move the gradients at and beside Te. In our tests it moved some heavy elements' by next to nothing, and Bi's in Bi₂Se₃ by over half.", "The remaining notes are on the crystal's structure and ground state.", "r²SCAN can give a metal moments that are too large, or that the real one lacks, and can choose the wrong order."], "caution": "Some of these results are doubtful; see the notes after them.", "values": {"sites": {"La1": {"Vzz_1e21_V_per_m2": 4.09, "asymmetry": 0.7, "Vzz_axis": "along b", "isotope": "139La", "quadrupole_coupling_size_MHz": 20.4, "highest_NQR_line_MHz": 4.15}, "La2": {"Vzz_1e21_V_per_m2": -6.18, "asymmetry": 0.92, "isotope": "139La", "quadrupole_coupling_size_MHz": 30.8, "highest_NQR_line_MHz": 6.0}, "La3": {"Vzz_1e21_V_per_m2": 2.55, "asymmetry": 0.21, "isotope": "139La", "quadrupole_coupling_size_MHz": 12.7, "highest_NQR_line_MHz": 2.71}, "La4": {"Vzz_1e21_V_per_m2": 8.05, "asymmetry": 0.09, "isotope": "139La", "quadrupole_coupling_size_MHz": 40.1, "highest_NQR_line_MHz": 8.58}, "Ag": {"Vzz_1e21_V_per_m2": -8.46, "asymmetry": 0.02}, "Te1": {"Vzz_1e21_V_per_m2": -4.79, "asymmetry": 0.44}, "Te2": {"Vzz_1e21_V_per_m2": 3.83, "asymmetry": 0.53}}}, "structure": {"cell": {"a": 4.256, "b": 17.106, "c": 10.2}, "sites": [["La", "2a", 0, 0, 0], ["La", "4d", 0, 0.119, 0.4104], ["La", "4d", 0, 0.317, 0.6149], ["La", "4d", 0, 0.3589, 0.2451], ["Ag", "4d", 0, 0.2411, 0.9178], ["Te", "2a", 0, 0, 0.6717], ["Te", "2b", 0, 0.5, 0.7534]], "relaxed_in": "r²SCAN", "starting_structure": "a guess, made by putting other elements into another crystal's structure, and relaxing or resizing it with learned potentials"}, "ground_state": {"method": "r²SCAN", "program": "dft", "energy_above_hull_meV_per_atom": 40, "magnetic_order": "antiferromagnetic"}, "notes_on_the_results": {"notes": ["At Ag, Te1 and Te2, a coarser mesh of k-points may change the gradient by up to a quarter, or by 0.04 × 10²¹ V/m² where it is small.", "The gradients are those of the magnetic state, whose order, uneven filling of the orbitals or slight distortion can give a site a gradient or an asymmetry that the structure's symmetry forbids. Where it makes a site's atoms differ, the largest is given. Vzz runs from −6.18 to −5.96 at La2, from +2.39 to +2.55 at La3, from +6.68 to +8.05 at La4 and from −8.46 to +7.01 at Ag. An NQR line leaves out the hyperfine field of that order, which would split it.", "Where the asymmetry is near 1, Vzz's sign and axis say little.", "The remaining notes are on the crystal's structure and ground state.", "In its magnetic order, a distortion strains the crystal by up to 0.3% and shifts atoms by up to 0.06 Å, which is averaged out in the structure that is given."]}, "run_times": {"this_property": ["r²SCAN single point with electric field gradients, with its SCF unconverged, 4 runs (22 atoms, spin-polarised): from 17 min (144 k-points) to 1.8 h (294 k-points) on 16 vCPUs, summing to 4.2 h.", "r²SCAN single point with electric field gradients, 2 runs (22 atoms, spin-polarised): 27 min (144 k-points) and 66 min (294 k-points) on 32 vCPUs.", "Together these used 117 vCPU-hours."]}}